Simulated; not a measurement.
{"formula": "(C4H8N10)Cl2·2H2O", "space_group": "P-1", "property": "band gap under pressure", "method": {"name": "r²SCAN+rVV10, from cells of slightly less and more volume with the shape and atoms relaxed, at 0 K", "program": "dft", "known_error": "In our tests of r²SCAN on nine mostly stiff crystals without moments, the gap's dE/d ln V was on average 1.0 eV from the measured one and its dE/dP 7 meV per GPa, though a soft crystal's error per GPa can be many times that."}, "notes": ["Its molecules, chains or layers are only weakly bound to one another, so the modulus, and any slope per GPa, is rough.", "The remaining notes are on the crystal's structure and ground state.", "In a crystal of molecules, the gap in r²SCAN+rVV10 was typically 35 to 45% narrower than by G₀W₀ in our tests."], "caution": "Some of these results are doubtful; see the notes after them.", "values": {"gap_slope_with_pressure_meV_per_GPa": -5.6, "gap_slope_with_log_volume_eV": 0.1, "least_direct_gap_slope_with_log_volume_eV": -0.17, "hydrostatic_bulk_modulus_GPa": 17.5}, "structure": {"cell": {"a": 5.118, "b": 7.293, "c": 8.325, "alpha": 108.86, "beta": 97.51, "gamma": 93.68}, "sites": [["C", "2i", 0.0184, 0.3233, 0.1395], ["C", "2i", 0.3216, 0.5633, 0.3098], ["H", "2i", 0.0332, 0.9114, 0.3181], ["H", "2i", 0.2016, 0.3057, 0.9209], ["H", "2i", 0.2403, 0.8885, 0.0434], ["H", "2i", 0.2702, 0.1018, 0.6801], ["H", "2i", 0.3107, 0.8252, 0.8316], ["H", "2i", 0.4225, 0.677, 0.4249], ["O", "2i", 0.1252, 0.1818, 0.707], ["N", "2i", 0.0511, 0.5596, 0.5714], ["N", "2i", 0.0923, 0.448, 0.3051], ["N", "2i", 0.1877, 0.8092, 0.915], ["N", "2i", 0.2004, 0.3685, 0.0532], ["N", "2i", 0.3874, 0.5173, 0.1585], ["Cl", "2i", 0.3981, 0.0706, 0.3018]], "relaxed_in": "r²SCAN+rVV10", "starting_structure": "a measured one from the Crystallography Open Database"}, "ground_state": {"method": "r²SCAN+rVV10", "program": "dft", "energy_above_hull_meV_per_atom": 252, "band_gap_eV": 2.42, "magnetic_order": "none"}, "notes_on_the_results": {"notes": ["With 2% less and more volume (steps of 0.02 in ln V), and the shape and atoms relaxed, the pressure changes by +0.38 and −0.32 GPa, which is a bulk modulus of 17.5 GPa. Each 1% of volume changes a by 0.22%, b by 0.46% and c by 0.46%, and the angles too.", "The r²SCAN+rVV10 gap changes by −2 meV when squeezed and by +2 meV when stretched, so dE/d ln V is 0.10 eV and dE/dP is −5.6 meV per GPa.", "The least direct gap changes by +3 meV when squeezed and by −3 meV when stretched, so its dE/d ln V is −0.17 eV and its dE/dP is 9.6 meV per GPa.", "A slope of under 1 eV in the volume is within the method's error, so even its sign is unsure."]}, "run_times": {"this_property": ["r²SCAN+rVV10 relaxation in a fixed cell, 11 runs (30 atoms, 140 k-points): from 14 s (4 steps) to 89 s (8 steps) on 16 vCPUs, summing to 5.9 min.", "r²SCAN+rVV10 single point with band energies, 3 runs (30 atoms, 45 k-points): from 9 s to 17 s (both of those: bands at 85 k-points) on 16 vCPUs, summing to 38 s.", "Together these used 1.7 vCPU-hours."]}}